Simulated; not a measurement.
{"formula": "CoRu4Ir4", "space_group": "I4/mmm", "property": "magnetic ground state among collinear orders", "method": {"name": "r²SCAN", "program": "dft", "known_error": "On metals of V to Ni other than oxides and halides in our tests, it told rightly whether a magnet has a net moment or is an antiferromagnet in 82 of 96, made strong magnets' net moments 14% too large on average, and gave moments to 13 of 22 that have no magnetic order. Its competing phases and elements may have used any of our builds. Put on one zero, their energies agreed within 0.13 meV per atom in nine of ten, but about one magnetic run in fifty ended in another state."}, "notes": ["The moments are spins alone, and a site's is that within a sphere whose radius is about 0.4 of its atom's shortest bond.", "The values with spin–orbit coupling rest on a further run, with no atom moved and the spins started along c. All the others leave it out.", "Moments that are too large can reverse the polarisation's sign, as they do in iron.", "r²SCAN puts the magnetic metals Cr, Fe and Co too low in energy beside many of their compounds, so one that has been made can seem unstable, most of all where that element is among its competing phases.", "In our tests r²SCAN made most magnetic metals' net moments too large, a few by over half. A weak moment can be several times too large, and even a large one may not be real."], "caution": "Some of these results are doubtful; see the notes after them.", "values": {"magnetic_order": "ferromagnetic", "kind_of_order_is_decided_in_this_method": true, "net_moment_μB_per_formula_unit": 1.02, "magnetisation_T": 0.097, "site_moments_μB": {"Co": 1.62, "Ru": -0.03, "Ir": -0.08}, "spin_polarisation_at_fermi_level_percent": -8, "with_spin_orbit": {"sizes_of_spin_moments_μB": {"Co": 1.69}, "net_spin_moment_μB_per_formula_unit": 1.53}, "without_it_on_the_same_k_points": {"sizes_of_spin_moments_μB": {"Co": 1.68}, "net_spin_moment_μB_per_formula_unit": 1.46}, "list_of_orders": [{"order": "parallel spins", "energy_meV_per_magnetic_atom": 0}, {"order": "spins opposed in none of the Co–Co pairs at 3.78 Å and 1/4 at 5.99 Å", "energy_meV_per_magnetic_atom": 10.1}, {"order": "spins opposed in none of the Co–Co pairs at 3.78 Å and all at 5.99 Å", "energy_meV_per_magnetic_atom": 19.4}, {"order": "spins opposed in none of the Co–Co pairs at 3.78 Å and half at 5.99 Å", "energy_meV_per_magnetic_atom": 22}, {"order": "spins opposed in all of the Co–Co pairs at 3.78 Å and half at 5.99 Å", "energy_meV_per_magnetic_atom": 22}]}, "structure": {"cell": {"a": 8.039, "c": 3.779}, "sites": [["Co", "2a", 0, 0, 0], ["Ru", "8i", 0.3373, 0, 0], ["Ir", "8h", 0.3331, 0.3331, 0]], "relaxed_in": "r²SCAN", "starting_structure": "a calculated one from the Alexandria database"}, "ground_state": {"method": "r²SCAN", "program": "dft", "energy_above_hull_meV_per_atom": 72}, "notes_on_the_results": {"notes": ["By their coarse meshes of k-points, the list's energies can be several meV off.", "The polarisation is averaged over about 0.1 eV, and is negative since it favours the minority spin.", "This is the lowest state found from six collinear starts. The list's distances and energies, per Co, are from rougher runs with fewer k-points, on the structure relaxed from parallel spins. With the two compared states relaxed and with the full k-points, the best other state of short period (spins opposed in none of the pairs at 3.78 Å and all at 5.99 Å) lies 34 meV per Co higher. An order that turns over less often, as with two layers up and two down, or unevenly, as with one spin in four, lies closer to parallel spins, at +19.8 meV per Co with the full k-points, but isn't counted as the best other state. The list leaves out the state without moments, which lies at +145."]}}